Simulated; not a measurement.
{"formula": "Y3Al5O12", "space_group": "Ia-3d", "property": "a dopant's or impurity's charge states, levels and formation energy", "of": {"defect": "interstitial Ru"}, "series": ["Guests between the atoms in Y3Al5O12 (Ia-3d)", "Ru between the atoms in different crystals"], "results": {"r²SCAN": {"method": {"name": "r²SCAN supercell at one k-point, searched from several starting structures in PBEsol, with more supplied afterwards, corrected for its size, and set against HSE06's band edges, with the energies of the states that are stable or nearly so from a larger supercell of 160 atoms", "program": "VASP 6.6.1 for the supercells and the alignment of the band edges, and our DFT code for the host's permittivities, gap in HSE06 and competing phases, with our own scripts for the search, the relaxations and the size correction", "known_error": "As it's run here, against 10 measured levels of interstitials (all in Si or Ge), this method was 0.08 eV off on average, or 7% of the gap (18% at worst), where guessing mid-gap is 27% off. Any that it didn't find in the gap (2) count as at its edge. That passed our mark. As it's run here, against 33 measured levels of 4d and 5d metals on a site (21 in Si or Ge), this method was 0.18 eV off on average, or 14% of the gap (35% at worst), and mostly too high, where guessing mid-gap is 26% off. Any that it didn't find in the gap (5) count as at its edge. That passed our mark. The tests of the method as it's run here weren't blind: the calculation, and our rules for which values count, were refined after results on those cases had been seen, though nothing was fitted to them. Formation energies were checked only for 8 interstitial 3d metals in Si, and were 0.43 eV (16%) from measured ones on average, and mostly too low.", "formation_energies": "They are VASP's, all lowered by 0.15 eV, which is our DFT code's difference from it on single points at a charge of +2, each with its own elements. That is because VASP's PAW files here are lighter. At a charge of +5 the shifted energy still lies about 0.14 eV above our DFT code's."}, "values": {"host_band_gap_in_HSE06_eV": 6.25, "stable_charges": [5, 4, 3, 2, 1, 0], "further_charges_may_be_stable": true, "transition_levels": [{"charges": "+5/+4", "above_valence_band_eV": 1.13, "below_conduction_band_eV": 5.13}, {"charges": "+4/+3", "above_valence_band_eV": 2.14, "below_conduction_band_eV": 4.11}, {"charges": "+3/+2", "above_valence_band_eV": 2.54, "below_conduction_band_eV": 3.71}, {"charges": "+2/+1", "above_valence_band_eV": 3.86, "below_conduction_band_eV": 2.4}, {"charges": "+1/0", "above_valence_band_eV": 4.07, "below_conduction_band_eV": 2.18}], "formation_energy_with_fermi_level_at_valence_band_top_eV": {"+5": -5.55, "+4": -4.42, "+3": -2.28, "+2": 0.26, "+1": 4.12, "0": 8.19}, "formation_energy_with_fermi_level_in_mid_gap_eV": 6.52, "growth_for_these_energies": {"favours_the_defect": "most", "chemical_potentials_from_elements_at_0_K_eV": {"Ru": 0.0}, "in_equilibrium_with": ["elemental Ru"]}, "unpaired_electrons": {"+5": 3, "+4": 2, "+3": 1, "+2": 0, "+1": 1, "0": 0}, "capture_of_a_carrier": {"charge_before": 3, "captures": "electron", "zero_phonon_line_eV": 3.71, "relaxation_energy_eV": 0.96, "mean_phonon_energy_meV": 76, "huang_rhys_factor": 12.7, "classical_barrier_to_nonradiative_capture_eV": 1.98, "emission_peak_if_radiative_eV": 2.75, "emission_width_at_300_K_eV": 0.67}}, "bader_charges": {"method": "Bader's partition of r²SCAN's density in our DFT code, on VASP's structures and spins, in units of e. They are usually much smaller than formal charges.", "by_the_cell's_charge": {"+5": {"guest": 2.24, "nearest_neighbours": [{"element": "O", "count": 6, "mean_charge": -1.34, "in_the_perfect_crystal": -1.64}]}, "+4": {"guest": 1.93, "nearest_neighbours": [{"element": "O", "count": 6, "mean_charge": -1.41, "in_the_perfect_crystal": -1.64}]}, "+3": {"guest": 1.32, "nearest_neighbours": [{"element": "Al", "count": 1, "mean_charge": 2.56, "in_the_perfect_crystal": 2.57}, {"element": "O", "count": 6, "mean_charge": -1.46, "in_the_perfect_crystal": -1.64}]}, "+2": {"guest": 0.92, "nearest_neighbours": [{"element": "Al", "count": 1, "mean_charge": 2.56, "in_the_perfect_crystal": 2.57}, {"element": "O", "count": 6, "mean_charge": -1.5, "in_the_perfect_crystal": -1.64}]}, "+1": {"guest": 0.33, "nearest_neighbours": [{"element": "Al", "count": 2, "mean_charge": 2.54, "in_the_perfect_crystal": 2.59}, {"element": "O", "count": 4, "mean_charge": -1.49, "in_the_perfect_crystal": -1.64}]}, "0": {"guest": 0.31, "nearest_neighbours": [{"element": "Y", "count": 1, "mean_charge": 1.77, "in_the_perfect_crystal": 2.25}, {"element": "O", "count": 4, "mean_charge": -1.56, "in_the_perfect_crystal": -1.64}]}}}, "second_code": {"method": "Our DFT code repeated the stable states in r²SCAN as single points on VASP's structures and spins, with its own PAW files and its own energies of the elements. It then searched each for a lower electronic state, with the spin free and the atoms held. The structures, the band edges, any change in a larger supercell and any hydrogen-like estimate are taken from the first calculation, so those aren't checked.", "levels_above_valence_band": {"(+5/+4)": {"VASP_eV": 1.13, "dft_eV": 1.16, "difference_as_percent_of_the_gap": 0.5}, "(+4/+3)": {"VASP_eV": 2.14, "dft_eV": 2.2, "difference_as_percent_of_the_gap": 0.9}, "(+3/+2)": {"VASP_eV": 2.54, "dft_eV": 2.59, "difference_as_percent_of_the_gap": 0.8}, "(+2/+1)": {"VASP_eV": 3.86, "dft_eV": 3.84, "difference_as_percent_of_the_gap": -0.2}, "(+1/0)": {"VASP_eV": 4.07, "dft_eV": 4.06, "difference_as_percent_of_the_gap": -0.2}}, "formation_energy_from_the_elements_in_mid_gap": {"VASP_eV": 6.66, "dft_eV": 6.52, "difference_as_percent": -2.2}, "search_by_charge": {"+5": "It found no state more than 0.05 eV lower.", "+4": "It found no state more than 0.05 eV lower.", "+3": "It found no state more than 0.05 eV lower.", "+2": "It found no state more than 0.05 eV lower.", "+1": "It found no state more than 0.05 eV lower.", "0": "It found no state more than 0.05 eV lower."}}, "g0w0": {"method": "Our DFT code ran G₀W₀ from r²SCAN, without spin–orbit coupling, on the host's own cell, with a k-mesh of 2×2×2, and on the defect's closed shells, with the supercell's 80 sites and one k-point. A closed shell's quasiparticle gives the level with the atoms held, and our own code corrects that for the cell's size, taking its charge as a point. VASP's energy of the relaxation that follows is added where an electron leaves, and subtracted where one arrives. A level that takes several electrons at once is the mean of its steps. These levels weren't converged in the cell's size or checked against measurements, and a d or f level can depend strongly on the functional from which G₀W₀ starts.", "host's_gap_eV": 7.38, "levels": {"(+3/+2)": {"r²SCAN's_level_as_percent_of_HSE06's_gap": 41, "G₀W₀'s_level_above_its_valence_band_eV": 3.04, "as_percent_of_its_gap": 41, "steps": [{"from_charge": 2, "to_charge": 3, "G₀W₀'s_level_with_the_atoms_held_eV": 1.97, "r²SCAN's_relaxation_energy_eV": 1.12, "change_in_a_larger_supercell_eV": -0.05}]}, "(+2/+1)": {"r²SCAN's_level_as_percent_of_HSE06's_gap": 62, "G₀W₀'s_level_above_its_valence_band_eV": 4.34, "as_percent_of_its_gap": 59, "steps": [{"from_charge": 2, "to_charge": 1, "G₀W₀'s_level_with_the_atoms_held_eV": 6.16, "r²SCAN's_relaxation_energy_eV": 1.89, "change_in_a_larger_supercell_eV": 0.07}]}, "(+1/0)": {"r²SCAN's_level_as_percent_of_HSE06's_gap": 65, "G₀W₀'s_level_above_its_valence_band_eV": 4.69, "as_percent_of_its_gap": 63, "steps": [{"from_charge": 0, "to_charge": 1, "G₀W₀'s_level_with_the_atoms_held_eV": 3.35, "r²SCAN's_relaxation_energy_eV": 1.45, "change_in_a_larger_supercell_eV": -0.12}]}}}}, "HSE06": {"method": {"name": "HSE06 supercell at one k-point, with the atoms relaxed from where r²SCAN left them after a search in PBEsol, and from the structures that were supplied afterwards, and corrected for its size, with r²SCAN's changes of energy in a larger supercell of 160 atoms", "program": "Our DFT code, after the semilocal runs in VASP 6.6.1, with our own scripts for the search, the relaxations and the size correction", "known_error": "As it's run here, against 9 measured levels of interstitials (all in Si or Ge), this method was 0.13 eV off on average, or 12% of the gap (28% at worst), where guessing mid-gap is 26% off. Any that it didn't find in the gap (2) count as at its edge. That missed our pass mark, since it lacked over a fifth of the levels. It gave no value for 1 more. As it's run here, against 33 measured levels of 4d and 5d metals on a site (21 in Si or Ge), this method was 0.12 eV off on average, or 10% of the gap (32% at worst), and mostly too high, where guessing mid-gap is 26% off. Any that it didn't find in the gap (6) count as at its edge. That passed our mark. The tests of the method as it's run here weren't blind: the calculation, and our rules for which values count, were refined after results on those cases had been seen, though nothing was fitted to them."}, "values": {"host_band_gap_eV": 6.28, "stable_charges": [5, 4, 3, 2, 1, 0], "further_charges_may_be_stable": true, "transition_levels": [{"charges": "+5/+4", "above_valence_band_eV": 0.71, "below_conduction_band_eV": 5.57}, {"charges": "+4/+3", "above_valence_band_eV": 2.21, "below_conduction_band_eV": 4.07}, {"charges": "+3/+2", "above_valence_band_eV": 2.37, "below_conduction_band_eV": 3.91}, {"charges": "+2/+1", "above_valence_band_eV": 3.9, "below_conduction_band_eV": 2.38}, {"charges": "+1/0", "above_valence_band_eV": 4.18, "below_conduction_band_eV": 2.11}]}}, "DD-RSH-CAM": {"method": {"name": "DD-RSH-CAM supercell at one k-point, with the atoms relaxed from where r²SCAN left them after a search in PBEsol, and from the structures that were supplied afterwards, and corrected for its size, with r²SCAN's changes of energy in a larger supercell of 160 atoms", "program": "Our DFT code, after the semilocal runs in VASP 6.6.1, with our own scripts for the search, the relaxations and the size correction", "known_error": "As it's run here, against 9 measured levels of interstitials (all in Si or Ge), this method was 0.23 eV off on average, or 20% of the gap (54% at worst), and mostly too high, where guessing mid-gap is 26% off. Any that it didn't find in the gap (2) count as at its edge. That missed our pass mark, since it lacked over a fifth of the levels. It gave no value for 1 more. As it's run here, against 31 measured levels of 4d and 5d metals on a site (21 in Si or Ge), this method was 0.17 eV off on average, or 13% of the gap (32% at worst), and mostly too high, where guessing mid-gap is 25% off. Any that it didn't find in the gap (6) count as at its edge. That passed our mark. It gave no value for 2 more. The tests of the method as it's run here weren't blind: the calculation, and our rules for which values count, were refined after results on those cases had been seen, though nothing was fitted to them."}, "values": {"host_band_gap_eV": 8.08, "stable_charges": [5, 4, 3, 2, 1, 0], "further_charges_may_be_stable": true, "transition_levels": [{"charges": "+5/+4", "above_valence_band_eV": 1.63, "below_conduction_band_eV": 6.44}, {"charges": "+4/+3", "above_valence_band_eV": 3.44, "below_conduction_band_eV": 4.64}, {"charges": "+3/+2", "above_valence_band_eV": 3.5, "below_conduction_band_eV": 4.58}, {"charges": "+2/+1", "above_valence_band_eV": 5.06, "below_conduction_band_eV": 3.02}, {"charges": "+1/0", "above_valence_band_eV": 5.68, "below_conduction_band_eV": 2.4}], "capture_of_a_carrier": {"charge_before": 3, "captures": "electron", "zero_phonon_line_eV": 4.58, "relaxation_energy_eV": 1.17, "mean_phonon_energy_meV": 82, "huang_rhys_factor": 14.3, "classical_barrier_to_nonradiative_capture_eV": 2.47, "emission_peak_if_radiative_eV": 3.4, "emission_width_at_300_K_eV": 0.76}}}}, "agreement": "The functionals r²SCAN, HSE06 and DD-RSH-CAM agree that this defect can turn positive (a donor level), and that it is stable at a charge of +5, +4, +3, +2, +1 and 0. A level counts here however deep it is, and needn't dope the crystal. Further charges may be stable in each. Of the levels that can be compared, (+5/+4) differs most: r²SCAN, HSE06 and DD-RSH-CAM put it 18%, 11% and 20% of the way up their gaps, and differ by 9% of the gap. These results aren't independent: they share the structures that were supplied, the hybrids otherwise start from r²SCAN's structures and spins, or from each other's, and try no other charge, and r²SCAN takes HSE06's band edges.", "formation_energy_from_the_elements_in_mid_gap": {"about": "The guest comes from its element at 0 K, and any atom that it replaces returns to its own, so no compound limits their chemical potentials. The Fermi level is in the middle of HSE06's gap, and each method has its own lowest charge there. The elements have r²SCAN's structures and magnetic orders in each method, but for weak moments and moves worth under 0.05 eV, and any change that r²SCAN found in a larger supercell is added in each. Unless it's noted otherwise, the r²SCAN and rev-vdW-DF2 values are VASP's, shifted by our DFT code's difference from it on single points in r²SCAN. The HSE06 value comes from the same code and supercells as its levels, with no dispersion forces. The rev-vdW-DF2 value comes from single points in VASP on r²SCAN's structures and spins, at each charge within 0.5 eV of the lowest in r²SCAN. HSE06's and rev-vdW-DF2's formation energies haven't been checked against measurements. HSE06's value rests on elemental Ru, and a hybrid is poorly suited to a metal with partly filled d bands.", "r²SCAN": {"program": "VASP, shifted towards our DFT code", "charge": 2, "energy_eV": 6.52}, "HSE06": {"program": "our DFT code", "charge": 2, "energy_eV": 5.87, "by_charge_with_fermi_level_at_valence_band_top_eV": {"+5": -5.71, "+4": -5.0, "+3": -2.79, "+2": -0.41, "+1": 3.49, "0": 7.67}}, "rev-vdW-DF2": {"program": "VASP, shifted towards our DFT code", "charge": 2, "energy_eV": 6.73}, "agreement": {"on_the_sign": "they agree", "spread_eV": 0.86, "spread_as_percent_of_the_mean_size": 13}}, "explaining_quantities": {"about": "These are for the first supercell, and the charges that came out stable, except those whose energy is only an estimate. Each functional relaxes from the last one's structure, and stops once it's predicted to gain under 8 meV more (16 in r²SCAN, after its first step), so distances may be a few hundredths of an Å off its own minimum, or still the last one's. One k-point can split bonds that should be equal, by as much as 6% for a soft centre in a narrow gap, and so a splitting of that size doesn't show a real distortion. A guest's move off its site may be false too. Orbitals are Kohn–Sham ones at the supercell's one k-point, which misses the band edges, and count from that functional's own valence-band top with no correction for the cell's charge, so they aren't transition levels. The nearest atoms needn't all be bonded.", "host_band_edges_on_r²SCAN's_structure_with_the_mean_potentials_aligned": {"r²SCAN": {"valence_band_top_eV": 0.0, "conduction_band_bottom_eV": 5.12}, "HSE06": {"valence_band_top_eV": -0.83, "conduction_band_bottom_eV": 5.42}}, "host_static_permittivity_in_r²SCAN_principal_values": [11.2, 11.2, 11.2], "r²SCAN": {"moments_and_shares": "within VASP's atomic spheres", "by_charge": {"+5": {"nearest_atoms_Å": {"O": [1.9, 1.92, 1.93, 1.95, 1.96, 2.0]}, "largest_move_of_a_host_atom_Å": 2.81, "the_cell's_moment_μB": 3, "moment_on_the_guest_μB": 2.14, "highest_filled_orbital": {"eV": -0.04, "percent_on_the_guest": 34}, "lowest_empty_orbital": {"eV": 1.6, "percent_on_the_guest": 74}}, "+4": {"nearest_atoms_Å": {"O": [1.95, 1.96, 1.97, 2.0, 2.01, 2.04]}, "largest_move_of_a_host_atom_Å": 2.78, "the_cell's_moment_μB": 2, "moment_on_the_guest_μB": 1.57, "highest_filled_orbital": {"eV": 1.74, "percent_on_the_guest": 76}, "lowest_empty_orbital": {"eV": 2.5, "percent_on_the_guest": 79}}, "+3": {"nearest_atoms_Å": {"O": [1.93, 2.03, 2.03, 2.12, 2.14, 2.24], "Al": [2.34]}, "largest_move_of_a_host_atom_Å": 1.21, "the_cell's_moment_μB": 1, "moment_on_the_guest_μB": 0.78, "highest_filled_orbital": {"eV": 1.52, "percent_on_the_guest": 68}, "lowest_empty_orbital": {"eV": 2.58, "percent_on_the_guest": 76}}, "+2": {"nearest_atoms_Å": {"O": [2.02, 2.09, 2.1, 2.14, 2.18, 2.26], "Al": [2.31]}, "largest_move_of_a_host_atom_Å": 1.18, "the_cell's_moment_μB": 0, "highest_filled_orbital": {"eV": 2.35, "percent_on_the_guest": 78}, "lowest_empty_orbital": {"eV": 4.58, "percent_on_the_guest": 69}}, "+1": {"nearest_atoms_Å": {"O": [2.02, 2.05, 2.21, 2.22], "Al": [2.27, 2.42]}, "largest_move_of_a_host_atom_Å": 0.73, "the_cell's_moment_μB": 1, "moment_on_the_guest_μB": 0.84, "highest_filled_orbital": {"eV": 2.36, "percent_on_the_guest": 75}, "lowest_empty_orbital": {"eV": 3.96, "percent_on_the_guest": 81}}, "0": {"nearest_atoms_Å": {"O": [2.1, 2.1, 2.11, 2.11], "Y": [2.22]}, "largest_move_of_a_host_atom_Å": 0.91, "the_cell's_moment_μB": 0, "highest_filled_orbital": {"eV": 2.95, "percent_on_the_guest": 81}, "lowest_empty_orbital": {"eV": 5.3, "percent_on_the_guest": 6}}}}, "HSE06": {"moments_and_shares": "Hirshfeld's and Voronoi's, in our DFT code", "by_charge": {"+5": {"nearest_atoms_Å": {"O": [1.88, 1.91, 1.92, 1.93, 1.95, 1.99]}, "largest_move_of_a_host_atom_Å": 2.81, "the_cell's_moment_μB": 3, "moment_on_the_guest_μB": 2.1, "highest_filled_orbital": {"eV": -0.15, "percent_on_the_guest": 6}, "lowest_empty_orbital": {"eV": 2.82, "percent_on_the_guest": 65}}, "+4": {"nearest_atoms_Å": {"O": [1.94, 1.96, 1.97, 2.0, 2.01, 2.04]}, "largest_move_of_a_host_atom_Å": 2.78, "the_cell's_moment_μB": 2, "moment_on_the_guest_μB": 1.53, "highest_filled_orbital": {"eV": 1.36, "percent_on_the_guest": 62}, "lowest_empty_orbital": {"eV": 3.86, "percent_on_the_guest": 69}}, "+3": {"nearest_atoms_Å": {"O": [1.91, 2.02, 2.02, 2.1, 2.12, 2.23], "Al": [2.34]}, "largest_move_of_a_host_atom_Å": 1.22, "the_cell's_moment_μB": 1, "moment_on_the_guest_μB": 0.75, "highest_filled_orbital": {"eV": 1.37, "percent_on_the_guest": 57}, "lowest_empty_orbital": {"eV": 4.01, "percent_on_the_guest": 66}}, "+2": {"nearest_atoms_Å": {"O": [2.0, 2.08, 2.09, 2.11, 2.15, 2.23], "Al": [2.3]}, "largest_move_of_a_host_atom_Å": 1.18, "the_cell's_moment_μB": 0, "highest_filled_orbital": {"eV": 2.34, "percent_on_the_guest": 67}, "lowest_empty_orbital": {"eV": 6.23, "percent_on_the_guest": 50}}, "+1": {"nearest_atoms_Å": {"O": [2.0, 2.02, 2.2, 2.2], "Al": [2.28, 2.4]}, "largest_move_of_a_host_atom_Å": 0.69, "the_cell's_moment_μB": 1, "moment_on_the_guest_μB": 0.8, "highest_filled_orbital": {"eV": 2.49, "percent_on_the_guest": 64}, "lowest_empty_orbital": {"eV": 5.55, "percent_on_the_guest": 66}}, "0": {"nearest_atoms_Å": {"O": [2.08, 2.08, 2.1, 2.1], "Y": [2.22]}, "largest_move_of_a_host_atom_Å": 0.91, "the_cell's_moment_μB": 0, "highest_filled_orbital": {"eV": 3.04, "percent_on_the_guest": 70}, "lowest_empty_orbital": {"eV": 6.43, "percent_on_the_guest": 4}}}}, "DD-RSH-CAM": {"moments_and_shares": "Hirshfeld's and Voronoi's, in our DFT code", "by_charge": {"+5": {"nearest_atoms_Å": {"O": [1.87, 1.9, 1.9, 1.92, 1.94, 1.98]}, "largest_move_of_a_host_atom_Å": 2.81, "the_cell's_moment_μB": 3, "moment_on_the_guest_μB": 2.25, "highest_filled_orbital": {"eV": -0.16, "percent_on_the_guest": 0}, "lowest_empty_orbital": {"eV": 4.92, "percent_on_the_guest": 67}}, "+4": {"nearest_atoms_Å": {"O": [1.92, 1.94, 1.95, 1.98, 2.0, 2.03]}, "largest_move_of_a_host_atom_Å": 2.78, "the_cell's_moment_μB": 2, "moment_on_the_guest_μB": 1.62, "highest_filled_orbital": {"eV": 1.16, "percent_on_the_guest": 59}, "lowest_empty_orbital": {"eV": 6.13, "percent_on_the_guest": 70}}, "+3": {"nearest_atoms_Å": {"O": [1.91, 2.01, 2.01, 2.09, 2.09, 2.22], "Al": [2.34]}, "largest_move_of_a_host_atom_Å": 1.22, "the_cell's_moment_μB": 1, "moment_on_the_guest_μB": 0.8, "highest_filled_orbital": {"eV": 1.41, "percent_on_the_guest": 55}, "lowest_empty_orbital": {"eV": 6.39, "percent_on_the_guest": 67}}, "+2": {"nearest_atoms_Å": {"O": [2.01, 2.09, 2.1, 2.12, 2.14, 2.24], "Al": [2.3]}, "largest_move_of_a_host_atom_Å": 1.19, "the_cell's_moment_μB": 0, "highest_filled_orbital": {"eV": 2.25, "percent_on_the_guest": 66}, "lowest_empty_orbital": {"eV": 8.26, "percent_on_the_guest": 15}}, "+1": {"nearest_atoms_Å": {"O": [2.0, 2.03, 2.21, 2.22], "Al": [2.29, 2.41]}, "largest_move_of_a_host_atom_Å": 0.69, "the_cell's_moment_μB": 1, "moment_on_the_guest_μB": 0.83, "highest_filled_orbital": {"eV": 2.65, "percent_on_the_guest": 66}, "lowest_empty_orbital": {"eV": 7.9, "percent_on_the_guest": 56}}, "0": {"nearest_atoms_Å": {"O": [2.08, 2.09, 2.1, 2.11], "Y": [2.22]}, "largest_move_of_a_host_atom_Å": 0.9, "the_cell's_moment_μB": 0, "highest_filled_orbital": {"eV": 3.08, "percent_on_the_guest": 70}, "lowest_empty_orbital": {"eV": 8.22, "percent_on_the_guest": 4}}}}}, "structure": {"host": {"relaxed_in": "r²SCAN", "relaxed_by": "our DFT code", "cell": {"a": 12.01}, "sites": [["Y", "24c", 0.125, 0, 0.25], ["Al", "16a", 0, 0, 0], ["Al", "24d", 0.375, 0, 0.25], ["O", "96h", 0.0307, 0.0504, 0.649]], "starting_structure": "a measured one from the Crystallography Open Database"}, "defect_in_r²SCAN": {"supercell_vectors_Å": [[6.005, 6.005, -6.005], [6.005, 6.005, 6.005], [6.005, -6.005, -6.005]], "the_16_nearest_atoms_from_the_guest_by_charge_Å": {"+5": [["O", -1.77, 0.59, 0.36], ["O", -0.26, -1.81, 0.59], ["O", 0.65, 0.39, 1.78], ["O", -0.56, -0.39, -1.82], ["O", 0.34, 1.8, -0.7], ["O", 1.95, -0.23, -0.37], ["Al", 2.08, 1.9, -0.67], ["Al", -1.45, -3.03, -0.04], ["Al", -3.0, -0.02, 1.53], ["Y", -3.02, 0.04, -1.53], ["Al", 0.09, 1.57, 3.02], ["Al", 0.13, -1.51, -3.06], ["Y", 0.14, -1.49, 3.09], ["Y", -1.4, 3.14, -0.03], ["Y", -0.01, 1.57, -3.12], ["Y", 1.6, -3.14, 0.02]], "+4": [["O", 0.65, 0.39, 1.79], ["O", -0.58, -0.41, -1.83], ["O", -1.83, 0.62, 0.38], ["O", 0.32, 1.83, -0.74], ["O", -0.28, -1.88, 0.65], ["O", 2.0, -0.23, -0.36], ["Al", 2.06, 1.84, -0.66], ["Y", -2.99, 0.03, -1.48], ["Al", -1.46, -3.04, 0.0], ["Y", -1.41, 3.07, 0.0], ["Al", -3.01, -0.03, 1.54], ["Al", 0.07, 1.54, 3.03], ["Y", 0.11, -1.5, 3.04], ["Al", 0.1, -1.53, -3.04], ["Y", -0.04, 1.54, -3.09], ["Y", 1.56, -3.12, 0.04]], "+3": [["O", -1.92, -0.11, 0.08], ["O", 0.28, 0.47, 1.95], ["O", 0.44, -0.75, -1.84], ["O", 0.44, -2.04, 0.36], ["O", -0.36, 2.1, -0.18], ["O", 2.01, 0.96, -0.19], ["Al", 1.0, 1.88, 0.96], ["Al", -0.29, -2.29, -1.28], ["Al", -2.27, 1.69, -0.59], ["Y", 0.9, 1.75, -2.17], ["Y", 2.5, -1.44, -0.61], ["Al", 0.89, -1.4, 2.52], ["O", -1.55, 1.29, -2.34], ["O", 2.59, -1.03, 1.79], ["Y", -2.25, 0.13, 2.46], ["O", -0.91, -1.7, 2.94]], "+2": [["O", -2.01, -0.07, 0.08], ["O", 0.41, -0.72, -1.92], ["O", 0.21, 0.52, 2.03], ["O", 0.42, -2.07, 0.31], ["O", -0.39, 2.14, -0.18], ["O", 2.01, 1.02, -0.18], ["Al", 0.94, 1.87, 0.98], ["Al", -0.35, -2.2, -1.32], ["Y", 2.42, -1.4, -0.64], ["Y", 0.85, 1.74, -2.14], ["Al", -2.3, 1.68, -0.6], ["Al", 0.85, -1.34, 2.5], ["O", -1.6, 1.32, -2.37], ["O", 2.55, -0.99, 1.77], ["Y", -2.24, 0.17, 2.39], ["O", -0.95, -1.69, 2.92]], "+1": [["O", -1.13, 1.59, -0.53], ["O", 0.84, -1.87, 0.02], ["O", -0.87, -0.49, 1.97], ["O", 0.93, 0.28, -1.99], ["Al", -1.92, -1.14, 0.42], ["Al", 1.89, -1.01, -1.12], ["O", 1.11, 1.7, 1.52], ["Al", 0.08, 2.54, 0.34], ["Y", 1.76, -1.06, 1.91], ["O", -2.18, -1.28, -1.4], ["O", 2.93, -0.21, 0.04], ["Y", -1.56, 0.69, -2.65], ["O", 1.29, 2.92, -0.86], ["O", -3.37, -0.22, 0.73], ["O", -1.89, -2.78, 1.03], ["Al", -1.43, 0.64, 3.28]], "0": [["O", 2.04, 0.41, 0.29], ["O", -2.04, -0.28, -0.41], ["O", 0.23, -1.32, -1.63], ["O", -0.23, 1.63, 1.32], ["Y", 0.0, -1.57, 1.57], ["Y", 1.49, 0.6, -2.13], ["Y", -1.49, 2.13, -0.6], ["Al", -1.56, -0.92, -2.15], ["Al", 1.56, 2.15, 0.92], ["O", -0.94, 0.86, -2.53], ["O", 0.94, 2.53, -0.86], ["Al", -3.02, -0.91, 0.91], ["Al", 3.02, -0.91, 0.91], ["O", -2.05, -1.57, 2.23], ["O", 2.06, -2.23, 1.57], ["Al", 1.51, -2.43, -2.09]]}}}, "notes": {"on all the methods": ["Charges from +6 to 0 were calculated, in a supercell of 80 atoms whose images lie 10.4 Å apart. There, at one mean-value k-point, away from Γ, VASP relaxed 138 defect structures with PBEsol, and then, with r²SCAN, the best at each charge that the defect held. A relaxation stops, often at its first step in the second functional, once it is predicted to gain under 4 meV more in the first or 8 meV in the second (16 after its first step), and that gain is counted. One that runs out of steps may have up to 50 meV left. The size correction (after Kumagai and Oba) uses a static permittivity of 11.2. Of the structures in PBEsol, 84 began from random places, at charges of +6, +5, +4, +3, +2, +1 and 0, and one of these came to no usable end. Where PBEsol left other forms near the best there, the lowest few were relaxed in r²SCAN too. Last, eight in PBEsol began from the best structure of a nearby charge. That stage, with its finds carried to nearby charges, lowered the first supercell's own state by 0.15 eV at +4 and 0.51 eV at +1. Since the first supercell's size can decide between close structures, one more of them, at a charge of 0, was relaxed in r²SCAN in a larger one too. No clearly lower state came of that. After all that, two more structures were supplied, since other runs of ours suggested a lower state or a further stable charge. At +5 and +4 there were two that we had reached by relaxations, at this charge or others, from a starting structure with the guest in a host atom's place and that atom beside it. Each was relaxed in r²SCAN in the first supercell and, if it was sound there, in the larger one, which decides. That lowered r²SCAN's own state by 0.91 eV at +5 and 0.70 eV at +4. Each form that we had reached so was also tried in PBEsol at any nearby charge where it seemed promising, and only the best were supplied.", "But for what was supplied, only its likeliest places and some random ones were calculated, so a lower one may have been missed.", "A guest that takes a host atom's site, and leaves that atom between the others, can count as this defect too, but the search often misses such forms. The values aren't compared with those of the two as separate defects, which may cost less.", "At a charge of +5 and +4 it has in effect taken one Al's site in the first supercell, so the atom without a site is the host's.", "Only the nearest neighbours are listed, so longer bonds may be left out.", "Every value leaves out spin–orbit coupling, which in r²SCAN hardly changes the host's gap.", "The host was relaxed with its symmetry kept. On a coarser k-mesh that both codes took, VASP's gap with the supercell's PAW files differs from our DFT code's in HSE06 by +0.012 eV (+0.2%).", "DD-RSH-CAM's share of exact exchange comes from the electronic permittivity in r²SCAN, and wasn't made self-consistent. Fitted to the screening in the random-phase approximation on r²SCAN's bands, its inverse range is 1.45 Å⁻¹.", "The search can still miss a lower structure. In 91 settled defects of a random sample, twelve further random starting structures at each charge that they held lowered the least energy at some Fermi level by over 0.1 eV in 11, in r²SCAN's first supercell. The median of those falls was 0.4 eV (17% of the gap), and the largest 1.9 eV. Counting unstable charges too, 27 of 424 states fell by over 0.1 eV. This record's values include no such further random structures.", "At a charge of +4, the stage with random starts replaced the search's earlier state, for a gain of under 0.5 eV. That earlier state didn't go on to any larger supercell or hybrid, where it could be the lower. ", "To scale any error here, 0.1 eV is 1.6% of this crystal's gap in HSE06. The tests and other runs of ours that the methods' notes cite mostly used earlier builds of the programs."], "on r²SCAN": ["Aligned by the mean electrostatic potential, HSE06's valence-band top lies 0.83 eV below r²SCAN's, and its conduction-band bottom 0.31 eV above r²SCAN's, whose gap is 5.12 eV with the supercell's settings. Unless it is said below, a deep level stays put while those edges move, so its depth changes by that edge's shift.", "With r²SCAN, VASP also relaxed the states that are stable or nearly so in a larger supercell, of 160 atoms whose images lie 12.0 Å apart, and corrected them likewise. That changed their energies by −0.28 eV at +5, −0.22 eV at +4, −0.05 eV at +3, −0.10 eV at +2, −0.03 eV at +1 and −0.15 eV at 0. The results include those changes, while the structures and the relaxation that follows a capture are the first cell's. Any other charge takes the change of the nearest one that was repeated. Counting from the valence-band top, the first cell alone gave (+5/+4) at 1.06 eV; (+4/+3) at 1.98 eV; (+3/+2) at 2.59 eV; (+2/+1) at 3.79 eV; (+1/0) at 4.19 eV. A still larger cell might move (+4/+3), (+1/0) and the formation energy by up to as much again, either way.", "At a charge of +2, it has 6 O at 2.02 to 2.26 Å and 1 Al at 2.31 Å, and one Al atom has moved 1.2 Å away from it. At a charge of +1, with one unpaired electron and 84% of the atoms' spin on one Ru, it has 4 O at 2.02 to 2.22 Å and 2 Al at 2.27 to 2.42 Å, and 2 O atoms have moved 0.7 Å away from it. At a charge of +3, with one unpaired electron and 78% of the atoms' spin on one Ru, it has 6 O at 1.93 to 2.24 Å and 1 Al at 2.34 Å, and one Al atom has moved 1.2 Å away from it. At a charge of +4, with two unpaired electrons and 81% of the atoms' spin on one Ru, it has 6 O at 1.95 to 2.04 Å, and one Al atom has moved 2.8 Å away from it. At a charge of 0, it has 4 O at 2.10 Å and 1 Y at 2.22 Å, and one Y atom has moved 0.9 Å away from it.", "At a charge of +3 the defect can capture an electron from the conduction-band bottom, which frees 3.71 eV. The atoms then move, by 1.6 amu^½ Å in mass-weighted distance, and give 0.96 eV to phonons, so the emission peaks at 2.75 eV. Of that relaxation, 0.36 eV is the correction for the cell's size, mostly for the ions' polarisation beyond it. The motion and its forces are only those within the cell. By the forces that set off that motion, the phonons' mean energy is 76 meV, and so the Huang–Rhys factor is 13. That makes the band 0.63 eV wide at half its height in the cold, and 0.67 eV at 300 K. The two states' parabolas cross 2.0 eV up, which is the classical barrier to capture without light. Any error in HSE06's gap passes into these energies. Stiff modes rule the phonons' mean energy, so the Huang–Rhys factor is a lower bound. This isn't the light of a transition within Ru's own d or f shells, which wasn't calculated. The electron is taken from its band's edge, though by this method it first traps itself in this crystal, by perhaps 0.25 eV, which would lower the zero-phonon line by as much. In our tests of an earlier version of this method in GaN, emission peaks were 0.15 to 0.9 eV too low, or 4 to 26% of its gap.", "Where Ru has a partly filled d or f shell, its levels are less sure, since r²SCAN misplaces such a shell. No run was made at a negative charge, since the search stops where PBEsol shows no level of the defect's own for more electrons, so such a state isn't ruled out. At a charge of +5 the correction for the cell's size is 5.3 eV. It takes the charge as a point, and hasn't been tested here at so high a charge, so what rests on that state is less sure than usual.", "With the Fermi level at the valence-band top, the formation energy is −4.20 eV at a charge of +6. By these runs that charge is never stable, and in a larger cell the defect may not keep it.", "With the Fermi level less than 1.11 eV above the valence-band top its energy is below zero, so it would form until it had pushed the Fermi level back.", "The size correction reaches 5.3 eV in the first supercell, so the energy at a charge of +5, +4 and +3 is less sure. The charge +1 is stable by only 0.11 eV, which is within this method's error, so it may not be stable at all. Its structure at a charge of +5 isn't described here, and may differ by bonds that are broken or made. HSE06 often makes so wide a gap too narrow, by a few tenths of an eV or, in the widest, by over 2 eV, so levels may lie further from one edge or both than is given, and one just inside the true gap may be missed. The edges' error also passes into the formation energies of charged states, and of those with a shallow or localised carrier.", "The chemical potentials rest on energies at 0 K in r²SCAN, by our DFT code, of the elements, the host and any competing phases, each relaxed within its symmetry and searched for lower magnetic states in small cells. Those phases were picked from lists of known and predicted crystals by earlier calculations and learned potentials' estimates, so one may have been missed. Unmeasured cells that seem to be only the host with a little of the guest weren't counted."], "on HSE06": ["Our DFT code then relaxed the perfect cell and nine of the defect's structures in HSE06, on the same lattice. The perfect cell's atoms moved by up to 0.01 Å, which gained 0.02 eV, and the defect's structures were given the same moves beforehand. The valence-band top and the gap of 6.28 eV are HSE06's by our DFT code for the crystal's own cell, whose atoms were relaxed likewise, but on a k-mesh and with its symmetry kept. That widened the gap by 0.03 eV.", "At each structure's end our DFT code searched for a lower electronic state, with the net spin free. The atoms were held in that search, so it can miss a state that is lower only once they have moved. For the states that count it found none more than 0.03 eV lower.", "Last, this hybrid relaxed the defect straight from each supplied structure. At +5 and +4 that gave the state that counts, whose gain on relaxing is from there.", "With r²SCAN, VASP also relaxed the states that are stable or nearly so in a larger supercell, of 160 atoms whose images lie 12.0 Å apart, and corrected them likewise. That changed their energies by −0.28 eV at +5, −0.22 eV at +4, −0.05 eV at +3, −0.10 eV at +2, −0.03 eV at +1 and −0.15 eV at 0. HSE06 wasn't run in that cell, and its energies at those charges are given the same changes. A still larger cell might move a level by up to as much again, either way. Any other charge takes the change of the nearest one that was repeated.", "As the Fermi level rises through the gap, the defect's charge goes from +5 to +4, then +3, then +2, then +1, then 0. (+5/+4) lies 0.71 eV above the valence-band top and 5.57 eV below the conduction-band bottom. (+4/+3) lies 2.21 eV above the valence-band top and 4.07 eV below the conduction-band bottom. (+3/+2) lies 2.37 eV above the valence-band top and 3.91 eV below the conduction-band bottom. (+2/+1) lies 3.90 eV above the valence-band top and 2.38 eV below the conduction-band bottom. (+1/0) lies 4.18 eV above the valence-band top and 2.11 eV below the conduction-band bottom. No negative state was found to be stable in the gap.", "Counting from the valence-band top, the study from r²SCAN's energies, in HSE06's gap of 6.25 eV on r²SCAN's structure, has (+5/+4) at 1.13 eV; (+4/+3) at 2.14 eV; (+3/+2) at 2.54 eV; (+2/+1) at 3.86 eV; (+1/0) at 4.07 eV.", "At a charge of +2, it has 6 O at 2.00 to 2.23 Å and 1 Al at 2.30 Å, and one Al atom has moved 1.2 Å away from it. At a charge of +3, with one unpaired electron and 75% of the atoms' spin on one Ru, it has 6 O at 1.91 to 2.23 Å, and one Al atom has moved 1.2 Å away from it. At a charge of +1, with one unpaired electron and 80% of the atoms' spin on one Ru, it has 4 O at 2.00 to 2.20 Å and 2 Al at 2.28 to 2.40 Å. At a charge of +4, with two unpaired electrons and 77% of the atoms' spin on one Ru, it has 6 O at 1.94 to 2.04 Å, and one Al atom has moved 2.8 Å away from it. At a charge of 0, it has 4 O at 2.09 Å and 1 Y at 2.22 Å, and one Y atom has moved 0.9 Å away from it.", "The defect's own relaxation in HSE06 gained 0.11 eV at +6, 0.06 eV at +5, 0.05 eV at +4, 0.05 eV at +3, 0.03 eV at +2, 0.04 eV at +1 and 0.01 eV at 0.", "At a charge of +1 the defect can capture a hole from the valence-band top, which frees 3.90 eV. Its luminescence isn't settled, since in one parabola the forces would account for under half of the relaxation within the cell (as where a bond forms or breaks, or more rarely where one k-point sets the two states' unlike orientations apart in energy). The atoms then move, by 13.9 amu^½ Å in mass-weighted distance. Any error in HSE06's gap passes into these energies.", "Where Ru has a partly filled d or f shell, its levels are less sure, since its starting structures and spins come mostly from semilocal functionals, and a hybrid too can misplace such a shell. No run was made at a negative charge, since the search stops where PBEsol shows no level of the defect's own for more electrons, so such a state isn't ruled out. At a charge of +5 the correction for the cell's size is 3.9 eV. It takes the charge as a point, and hasn't been tested here at so high a charge, so what rests on that state is less sure than usual.", "The charge +3 is stable by only 0.08 eV, which is within this method's error, so it may not be stable at all. HSE06 often makes so wide a gap too narrow, by a few tenths of an eV or, in the widest, by over 2 eV, so levels may lie further from one edge or both than is given, and one just inside the true gap may be missed."], "on DD-RSH-CAM": ["Our DFT code then relaxed the perfect cell and nine of the defect's structures in DD-RSH-CAM, on the same lattice. The perfect cell's atoms moved by up to 0.02 Å, which gained 0.08 eV, and the defect's structures were given the same moves beforehand. The valence-band top and the gap of 8.08 eV are DD-RSH-CAM's by our DFT code for the crystal's own cell, whose atoms were relaxed likewise, but on a k-mesh and with its symmetry kept. That widened the gap by 0.01 eV. DD-RSH-CAM's share of exact exchange falls from 100% at short range to 29% at long range, which is the inverse of the crystal's electronic permittivity, and is half way between at 0.3 Å.", "At each structure's end our DFT code searched for a lower electronic state, with the net spin free. The atoms were held in that search, so it can miss a state that is lower only once they have moved. For the states that count it found none more than 0.03 eV lower.", "Last, this hybrid relaxed the defect straight from each supplied structure. At +5 and +4 that gave the state that counts, whose gain on relaxing is from there.", "With r²SCAN, VASP also relaxed the states that are stable or nearly so in a larger supercell, of 160 atoms whose images lie 12.0 Å apart, and corrected them likewise. That changed their energies by −0.28 eV at +5, −0.22 eV at +4, −0.05 eV at +3, −0.10 eV at +2, −0.03 eV at +1 and −0.15 eV at 0. DD-RSH-CAM wasn't run in that cell, and its energies at those charges are given the same changes. A still larger cell might move a level by up to as much again, either way. Any other charge takes the change of the nearest one that was repeated.", "As the Fermi level rises through the gap, the defect's charge goes from +5 to +4, then +3, then +2, then +1, then 0. (+5/+4) lies 1.63 eV above the valence-band top and 6.44 eV below the conduction-band bottom. (+4/+3) lies 3.44 eV above the valence-band top and 4.64 eV below the conduction-band bottom. (+3/+2) lies 3.50 eV above the valence-band top and 4.58 eV below the conduction-band bottom. (+2/+1) lies 5.06 eV above the valence-band top and 3.02 eV below the conduction-band bottom. (+1/0) lies 5.68 eV above the valence-band top and 2.40 eV below the conduction-band bottom. No negative state was found to be stable in the gap.", "Counting from the valence-band top, the study from r²SCAN's energies, in HSE06's gap of 6.3 eV, has (+5/+4) at 1.13 eV; (+4/+3) at 2.14 eV; (+3/+2) at 2.54 eV; (+2/+1) at 3.86 eV; (+1/0) at 4.07 eV. That puts (+5/+4) 5.13 eV, (+4/+3) 4.11 eV, (+3/+2) 3.71 eV, (+2/+1) 2.40 eV and (+1/0) 2.18 eV below HSE06's conduction-band bottom.", "At a charge of +2, it has 6 O at 2.01 to 2.24 Å and 1 Al at 2.30 Å, and one Al atom has moved 1.2 Å away from it. At a charge of +3, with one unpaired electron and 78% of the atoms' spin on one Ru, it has 6 O at 1.91 to 2.22 Å, and one Al atom has moved 1.2 Å away from it. At a charge of +1, with one unpaired electron and 83% of the atoms' spin on one Ru, it has 4 O at 2.00 to 2.22 Å and 2 Al at 2.29 to 2.41 Å. At a charge of +4, with two unpaired electrons and 81% of the atoms' spin on one Ru, it has 6 O at 1.92 to 2.03 Å, and one Al atom has moved 2.8 Å away from it. At a charge of 0, it has 4 O at 2.09 Å and 1 Y at 2.22 Å, and one Y atom has moved 0.9 Å away from it.", "The defect's own relaxation in DD-RSH-CAM gained 0.36 eV at +6, 0.19 eV at +5, 0.15 eV at +4, 0.13 eV at +3, 0.09 eV at +2, 0.09 eV at +1 and 0.03 eV at 0.", "At a charge of +3 the defect can capture an electron from the conduction-band bottom, which frees 4.58 eV. The atoms then move, by 1.6 amu^½ Å in mass-weighted distance, and give 1.17 eV to phonons, so the emission peaks at 3.40 eV. Of that relaxation, 0.40 eV is the correction for the cell's size, mostly for the ions' polarisation beyond it. The motion and its forces are only those within the cell. By the forces that set off that motion, the phonons' mean energy is 82 meV, and so the Huang–Rhys factor is 14. That makes the band 0.73 eV wide at half its height in the cold, and 0.76 eV at 300 K. The two states' parabolas cross 2.5 eV up, which is the classical barrier to capture without light. Any error in DD-RSH-CAM's gap passes into these energies. Stiff modes rule the phonons' mean energy, so the Huang–Rhys factor is a lower bound. This isn't the light of a transition within Ru's own d or f shells, which wasn't calculated. This hybrid's light, as it's calculated here, wasn't checked against measurement.", "Where Ru has a partly filled d or f shell, its levels are less sure, since its starting structures and spins come mostly from semilocal functionals, and a hybrid too can misplace such a shell. No run was made at a negative charge, since the search stops where PBEsol shows no level of the defect's own for more electrons, so such a state isn't ruled out. At a charge of +5 the correction for the cell's size is 3.9 eV. It takes the charge as a point, and hasn't been tested here at so high a charge, so what rests on that state is less sure than usual.", "The charge +3 is stable by only 0.03 eV, which is within this method's error, so it may not be stable at all. In our tests on oxides of Zn, Cd or main-group metals, DD-RSH-CAM's gap was usually wider than the measured one, in nine of them by 0.7 eV on average. So this gap may be too wide, and levels may lie nearer one edge or both than is given."]}, "run_times": ["HSE06 single point, with a search for lower states, in our DFT code, 2 runs (80 to 81 atoms): 205 to 358 s each on 8 vCPUs (AMD EPYC, Intel Xeon).", "HSE06 relaxation, with a search for lower states, in our DFT code, 9 runs (80 to 81 atoms): 130 to 1,806 s each on 8 vCPUs (AMD EPYC, Intel Xeon).", "HSE06 band edges of the host in our DFT code (80 atoms): 66 s on 16 vCPUs (AMD EPYC).", "HSE06 relaxation of the host's own cell in our DFT code (80 atoms): 94 s on 8 vCPUs (AMD EPYC).", "HSE06 band edges of the host in our DFT code (80 atoms): 434 s on 8 vCPUs (Intel Xeon).", "DD-RSH-CAM single point, with a search for lower states, in our DFT code, 2 runs (80 to 81 atoms): 325 to 526 s each on 8 vCPUs (AMD EPYC, Intel Xeon).", "DD-RSH-CAM relaxation, with a search for lower states, in our DFT code, 8 runs (80 to 81 atoms): 237 to 3,747 s each on 8 vCPUs (AMD EPYC, Intel Xeon).", "DD-RSH-CAM band edges of the host in our DFT code (80 atoms): 80 s on 16 vCPUs (AMD EPYC).", "DD-RSH-CAM relaxation of the host's own cell in our DFT code (80 atoms): 570 s on 8 vCPUs (Intel Xeon).", "DD-RSH-CAM band edges of the host in our DFT code (80 atoms): 540 s on 8 vCPUs (Intel Xeon).", "HSE06 relaxation, with a search for lower states, in our DFT code, 2 runs (81 atoms): 27 to 55 s each on one H100.", "DD-RSH-CAM relaxation, with a search for lower states, in our DFT code, 2 runs (81 atoms): 40 to 66 s each on one H100.", "HSE06 single point of a reference in our DFT code (2 atoms): 45 s on 8 vCPUs (AMD EPYC).", "r²SCAN single point, with a search for lower states, in our DFT code, 7 runs (80 to 81 atoms): 51 to 232 s each on 8 vCPUs (AMD EPYC, AMD EPYC 9755, Intel Xeon).", "r²SCAN single point of a reference in our DFT code (2 atoms): 10 s on 8 vCPUs (AMD EPYC).", "G₀W₀ of the host in our DFT code (80 atoms): 156 s on 16 vCPUs (Intel Xeon).", "G₀W₀ of a doped supercell in our DFT code, 2 runs (81 atoms): 56 to 222 s each on 16 vCPUs (AMD EPYC, Intel Xeon)."]}